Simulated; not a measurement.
{"step": "Al(C2H5)2* + CuI* → Al(C2H5)2I* + Cu*", "face": "θ-CuAl₂(101)", "about": "Part of a network of reactions for the thermal atomic layer deposition of CuAl2 on itself. The slab was cut from the crystal at rev-vdW-DF2's lattice (a = 6.044, c = 4.870 Å), and is 6.3 Å thick, with its lowest 42% of atoms held and Al and Cu outermost. In rev-vdW-DF2 its surface energy is 20% above that of the lowest face that was tried, (001), at chemical potentials midway between those of the film's equilibria with its two neighbouring solids. In rev-vdW-DF2's tests of this slab with Cl, CO and an adatom, a finer k-mesh than the energies' moved an energy of adsorption by up to 0.03 eV (2.5%), a wider cell (where the site was the same) by 0.01 eV (1.1%), and more held layers by 0.11 eV (10.4%), where the percentages are of those energies' mean size. By rev-vdW-DF2's static energies this ending would take up more Al even at the film's Al-poor limit, so a lone fragment here binds to a face that would probably be partly covered. The film is taken to be this form of the crystal, though it may grow in another, or be amorphous.", "method": "Plane-wave PAW DFT in our DFT code. rev-vdW-DF2 made the structures and vibrations, from starts that learned potentials proposed, and r²SCAN+rVV10, optB88-vdW and RPBE are single points on those structures. optB88-vdW is close kin to rev-vdW-DF2, so their agreement shows little, and RPBE has no dispersion, so it binds large fragments too weakly. A star marks what is adsorbed. Each fragment is alone in its cell on a clean face, where a film that grows is crowded and rough. Energies are electronic, with no zero-point energy unless they say so. The slab is Al48Cu24, with its lowest 30 atoms held, in a cell of 1.41 nm² by 25 Å, with a dipole correction. Its k-mesh is 2×2 shifted for structures and 3×3 shifted for energies, which are extrapolated from a Gaussian smearing of 0.2 eV. Each energy had a search for lower electronic states. rev-vdW-DF2's also tested for a magnet, and the other methods have spin only where it found one. Wavenumbers are with the slab held still, so by the reduced mass the stretch of a bond to one of its atoms is too low, by up to about half where that atom is much the lighter. Reactants and products are each at their lowest found, and apart, from runs that aren't among those timed here. For a metal complex that any cycle doses, a whole silane, H2, O2, O3 and N2O, that is only among the forms in which it lands from the gas. Atoms count as bonded within 1.22 times the sum of their covalent radii plus 0.1 Å, and hollows of different stacking aren't told apart.", "search": "The learned potential PET-MAD began 18 scans and 40 guesses with the bonds half made, and refined the lowest, which it also tried at 24 other places. Another learned potential climbed from 32 copies of the lowest tops. DFT tried 2 of the lowest paths, and a lower one may exist. Moves between sites and conformers are taken to be faster than the step. One calculator jumped between all these structures, which is the likely cause of any warning on its trajectory's energy.", "known_errors": ["Against 15 barriers of small molecules on Ru, Rh, Ir and NiAl, derived from measurements (three are those of functionals that match molecular beams, one of them RPBE), the mean absolute error was 0.41 eV (46% of the mean size) in rev-vdW-DF2, 0.50 (55%) in r²SCAN+rVV10, 0.35 (39%) in optB88-vdW and 0.16 (18%) in RPBE. On average rev-vdW-DF2 put the 7 from the gas 0.56 eV (77%) too low, the 5 splittings on the surface 0.29 eV (31%) too low and the 3 recombinations 0.28 eV (22%) too high. In rev-vdW-DF2, 29 differences between them of over 0.2 eV (0.87 on average) were 58% off, and 86% had the right sign. So rev-vdW-DF2 missed our pass mark (0.2 eV and 25%, with differences under 50% off and 85% right in sign). RPBE met it. Trends between faces are barely tested. No measured case had a halogen, a precursor or a large ligand, or was on Mo or a silicide.", "In all 26 whole reactions that were checked against tabulated enthalpies (of metal halides, carbonyls and RuO₄), all four methods put the way from the gaseous precursor to the film too far uphill, by a mean 1.6 to 1.9 eV a molecule (47% to 57% of the mean size). Their spread doesn't show this error, and how it's shared among the steps is unknown.", "A random 162 steps were searched again on PET-MAD alone, about three times as hard and from another seed. In rev-vdW-DF2 its top was over 0.1 eV lower (about 14% of a typical barrier) in 24, and that much higher in 11. Only 10 of the lower ones were converged saddles that lead to the products, and those were at most 0.5 eV lower.", "As a test of the program alone, VASP made r²SCAN+rVV10 single points on the same structures for 1099 steps of smaller fragments without spin. Its barriers differed from our DFT code's by a mean 0.004 eV (0.6% of their mean size), and by at most 0.03."], "outcome": "The top is a saddle that was converged on DFT's forces, with a negative curvature along its mode. DFT relaxations from its two sides gave the structures before and after it. Those could stop at 0.05 eV/Å, so either may be a shelf and no true minimum.", "top_above_the_reactants_eV": {"rev-vdW-DF2": 0.09, "r²SCAN+rVV10": 0.1, "optB88-vdW": 0.06, "RPBE": 0.2, "range": "0.14 eV, 124% of their mean size (0.04 eV without RPBE)"}, "reaction_energy_eV": {"rev-vdW-DF2": -0.19, "r²SCAN+rVV10": -0.21, "optB88-vdW": -0.21, "RPBE": -0.13, "range": "0.08 eV, 43% of their mean size (0.02 eV without RPBE)", "signs": "agree"}, "rates": {"about": "By transition-state theory, at kT/h over the highest in free energy of the top and the two sides, with no tunnelling, diffusion or count of equivalent paths. Where two fragments meet, a constant is per site, and is to be multiplied by both coverages. The adsorbate's atoms vibrate harmonically on a rigid slab, with imaginary modes and those under 50 cm⁻¹ raised to that, which understates the entropy of what is loosely bound.", "°C": [200, 300, 400], "forward": {"rev-vdW-DF2_zero_point_change_to_the_top_eV": 0.0, "rev-vdW-DF2_prefactor_over_the_top_at_300_°C_per_s": "4.2e+11", "log10_rate_constant_per_s": {"rev-vdW-DF2": [10.7, 10.9, 11.0], "r²SCAN+rVV10": [10.6, 10.7, 10.9], "optB88-vdW": [11.0, 11.1, 11.2], "RPBE": [9.5, 9.9, 10.1], "range": [1.5, 1.2, 1.1], "range_without_RPBE": [0.4, 0.4, 0.3]}}, "backward": {"rev-vdW-DF2_zero_point_change_to_the_top_eV": 0.0, "rev-vdW-DF2_prefactor_over_the_top_at_300_°C_per_s": "5.0e+11", "log10_rate_constant_per_s": {"rev-vdW-DF2": [8.7, 9.3, 9.6], "r²SCAN+rVV10": [8.3, 8.9, 9.3], "optB88-vdW": [8.9, 9.3, 9.7], "RPBE": [8.2, 8.8, 9.3], "range": [0.7, 0.5, 0.4], "range_without_RPBE": [0.6, 0.4, 0.4]}}}, "in_rev-vdW-DF2": {"apart": {"Al(C2H5)2*": "Al to 1 Al and 1 Cu", "CuI*": "Cu to 5 Al and 1 Cu; I to 1 Al", "Al(C2H5)2I*": "Al to 1 Al and 1 Cu; I to 1 Al and 1 Cu", "Cu*": "Cu to 5 Al and 1 Cu"}, "along_the_path": {"before": {"eV_against_the_top_on_the_structures_mesh": -0.14, "parting_Cu16–I17_Å": 2.71, "forming_Al1–I17_Å": 4.22, "bonded": "Al to 1 Al and 1 Cu; Cu to 5 Al and 1 Cu; I to 1 Al and 1 Cu"}, "top": {"eV_against_the_top_on_the_structures_mesh": 0.0, "parting_Cu16–I17_Å": 4.0, "forming_Al1–I17_Å": 3.33, "bonded": "Al to 1 Cu; Cu to 5 Al and 1 Cu; I to 1 Al"}, "after": {"eV_against_the_top_on_the_structures_mesh": -0.06, "parting_Cu16–I17_Å": 4.54, "forming_Al1–I17_Å": 2.88, "bonded": "Al to 1 Al and 1 Cu; Cu to 5 Al and 1 Cu; I to 1 Al"}}, "at_the_top": {"bonds_to_the_slab_Å": {"Al1–Cu(s)": [2.45], "Cu16–Al(s)": [2.34, 2.46, 2.56, 2.66, 2.81], "Cu16–Cu(s)": [2.74], "I17–Al(s)": [2.64]}, "own_bonds_Å": {"Al1–C2": 1.98, "C2–C5": 1.53, "Al1–C9": 1.99, "C9–C12": 1.53}, "bader_charge_e": -1.1, "bader_charges_e": {"Al1": 1.97, "C2": -0.65, "C5": 0.03, "C9": -0.67, "C12": 0.04, "Cu16": -0.96, "I17": -0.64}, "work_function_eV": {"clean": 4.6, "with_it": 4.56}, "d_band_centre_of_the_bonded_atoms_when_clean_eV": -3.3, "largest_move_of_a_slab_atom_Å": 0.33, "wavenumbers_cm-1": "28i 17 35 46 63 70 86 93 99 100 104 116 134 168 172 215 237 252 289 513 559 568 621 887 890 926 933 984 1007 1151 1162 1209 1210 1349 1359 1381 1384 1427 1436 1444 1446 2870 2881 2892 2911 2914 2927 2949 2962 2965 2981", "structure_Å": "Al1 0.00 0.00 2.07; C2 -1.16 -0.94 3.37; H3 -1.93 -0.19 3.64; H4 -0.54 -1.07 4.28; C5 -1.83 -2.26 2.99; H6 -1.09 -3.04 2.74; H7 -2.48 -2.14 2.11; H8 -2.46 -2.67 3.80; C9 1.05 1.53 2.79; H10 1.22 2.30 2.02; H11 0.33 1.99 3.50; C12 2.37 1.23 3.52; H13 2.79 2.14 3.99; H14 3.13 0.83 2.84; H15 2.23 0.49 4.32; Cu16 -0.11 -4.73 0.08; I17 2.25 -2.44 2.36; Cu(s) -0.42 -0.40 -0.31; Al(s) 0.67 -4.21 -2.06; Al(s) -1.49 -2.70 -0.66; Al(s) 1.58 -6.66 -0.62; Cu(s) 2.58 -4.36 -0.28; Al(s) 1.15 -2.22 -0.03; Al(s) -2.00 -6.30 0.10"}}, "doubts": ["Some of these results are doubtful; see the notes after them."], "notes_on_the_results": {"doubts": ["Al(C2H5)2I* is 0.25 eV higher in rev-vdW-DF2 in the lowest pose found with no bond past the usual limit."]}, "run_times": ["a search for a fragment's poses with the learned potential PET-MAD (87 atoms): 933 s on 16 vCPUs (Intel Xeon).", "a search for a step's saddles with the learned potential PET-MAD (89 atoms): 1,023 s on 16 vCPUs (Intel Xeon).", "rev-vdW-DF2 search for a saddle and its ends in our DFT code, with the learned potential PET-MAD choosing the steps (89 atoms): 1,308 s on 16 vCPUs (AMD EPYC).", "rev-vdW-DF2 relaxation of a slab in our DFT code (72 atoms): 53 s on 16 vCPUs (Intel Xeon).", "rev-vdW-DF2 single point on a slab in our DFT code, with a search for lower electronic states, 3 runs (72 to 89 atoms): 18 to 704 s each on 16 vCPUs (AMD EPYC, Intel Xeon).", "r²SCAN+rVV10 single point on a slab in our DFT code, with a search for lower electronic states, 2 runs (72 to 89 atoms): 123 to 322 s each on 16 vCPUs (AMD EPYC, Intel Xeon).", "optB88-vdW single point on a slab in our DFT code, with a search for lower electronic states, 2 runs (72 to 89 atoms): 32 to 67 s each on 16 vCPUs (AMD EPYC, Intel Xeon).", "RPBE single point on a slab in our DFT code, with a search for lower electronic states, 2 runs (72 to 89 atoms): 27 to 88 s each on 16 vCPUs (AMD EPYC, Intel Xeon).", "searches for saddles and their ends with a learned potential, and not DFT (89 atoms): 30 s on one shared H100.", "rev-vdW-DF2 force constants of an adsorbate by finite differences in our DFT code, 3 runs (89 atoms): 437 to 1,008 s each on 16 vCPUs (AMD EPYC, Intel Xeon)."]}